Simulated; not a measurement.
{"formula": "Tl4SnSe4", "space_group": "P2_1/c", "property": "refractive index and optical absorption", "method": {"name": "r²SCAN+rVV10 by independent particles, moved to HSE06's gap, without excitons, local fields, phonons or spin–orbit coupling", "program": "dft", "known_error": "In our tests on 54 crystals with direct gaps over 1.2 eV, it missed the refractive index measured below the gap by 3% on average, while Abbe numbers were about a quarter too high, and absorption near the edge was often only half the measured."}, "notes": ["If p, d or f levels of Tl form a band edge, spin–orbit coupling mixes them, which can brighten a weak or forbidden transition, though not one that parity forbids, and can shrink the spread between polarisations.", "The onsets share the error of HSE06's gap. In our tests on 150 semiconductors to which it gave 1 to 4 eV, HSE06 missed the measured gap by 0.3 eV on average, and was up to about 1 eV too narrow in ionic ones.", "The remaining notes are on the crystal's structure and ground state.", "The gap in r²SCAN+rVV10 is typically 20 to 30% too narrow, by our tests."], "caution": "Some of these results are doubtful; see the notes after them.", "structure": {"cell": {"a": 8.476, "b": 8.413, "c": 15.85, "beta": 102.65}, "sites": [["Tl", "4e", 0.0332, 0.0235, 0.1227], ["Tl", "4e", 0.2051, 0.1042, 0.6344], ["Tl", "4e", 0.3902, 0.6728, 0.6154], ["Tl", "4e", 0.3995, 0.7013, 0.3658], ["Sn", "4e", 0.2035, 0.1156, 0.3784], ["Se", "4e", 0.0672, 0.6885, 0.2195], ["Se", "4e", 0.1736, 0.6263, 0.97], ["Se", "4e", 0.297, 0.1401, 0.9693], ["Se", "4e", 0.4094, 0.056, 0.2876]], "relaxed_in": "r²SCAN+rVV10", "starting_structure": "a calculated one from the Materials Cloud three-dimensional crystals database, as copied in the data set Massive Atomic Diversity"}, "values": {"refractive_index_at_long_wavelengths": 3.08, "electronic_permittivity": 9.47, "refractive_index_at_589_nm": 3.83, "refractive_index_at_589_nm_by_polarisation": {"at 30° from a": 3.72, "along b": 3.84, "at 42° from c": 3.92}, "birefringence_at_long_wavelengths": 0.077, "birefringence_at_589_nm": 0.197, "abbe_number": null, "onset_of_direct_absorption_at_1_per_μm_eV": 1.8, "onset_above_band_gap_eV": 0.15, "onset_of_direct_absorption_at_10_per_μm_eV": 2.05, "direct_absorption_at_589_nm_per_μm": 12, "efficiency_of_an_ideal_solar_cell_0.5_μm_thick_by_direct_absorption_percent": 24.4}, "ground_state": {"method": "r²SCAN+rVV10", "program": "dft", "energy_above_hull_meV_per_atom": 0, "magnetic_order": "none"}, "notes_on_the_results": {"notes": ["Every transition is moved up by 0.32 eV, which makes the least direct gap 1.71 eV, as in HSE06. The band gap in HSE06 is 1.65 eV, and without phonons nothing is absorbed between the two.", "The transition across r²SCAN+rVV10's least direct gap, at Γ, is forbidden or nearly so: its Kane energy 2|p|²/m is under 0.01 eV. The first transition at that point whose mean Kane energy is 1 eV or more lies 0.12 eV higher.", "Some polarisation reaches 1 per μm at 1.78 eV, and at 1.86 eV all of them do, a spread of 0.09 eV. The first polarisation lies at 44° from a and the last along b, 90° apart.", "Up to 9 eV, the mean ε₂, smoothed by 0.1 eV, has a peak of 13 at 3.9 eV.", "Light of 589 nm lies above the direct gap, so the index there is the real part of a complex one, which we haven't tested and which can change fast with the wavelength. The mean index doesn't rise from 656 nm to 486, where it is 3.81 and 3.80, so it has no Abbe number.", "Sunlight (AM1.5G) offers 24.1 mA/cm² above the band gap of 1.65 eV, of which a film 500 nm thick on a mirror, with no reflection at its front, absorbs 19.7 by direct transitions. With only the radiative loss of a perfect absorber with that gap, a film's efficiency would be 24.4%.", "Spin–orbit coupling, which is left out, narrows the least direct gap by 0.09 eV, and may move the onsets by as much.", "The remaining notes are on the crystal's structure and ground state.", "Learned potentials relaxed some other structures of this formula and put them higher, and DFT didn't calculate them, so one may still be lower."]}, "run_times": {"this_property": ["HSE06 single point with band energies (36 atoms, 9 k-points, bands at 11 k-points): 2.5 min on 32 vCPUs (Intel Xeon).", "r²SCAN+rVV10 single point with independent-particle optics (36 atoms, 24 k-points, 12-point k-mesh for the optics, 451 bands, k·p interpolation between the k-points): 75 s on 16 vCPUs (AMD EPYC).", "r²SCAN+rVV10 single point with independent-particle optics (36 atoms, 24 k-points, 1 k-point for the optics, 57 empty bands): 57 s on 16 vCPUs (AMD EPYC).", "Together these used 1.9 vCPU-hours."]}}